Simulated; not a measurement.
{"formula": "Sr7Ca3", "space_group": "C2/m", "property": "plasma frequency and Fermi velocity", "method": {"name": "r²SCAN", "program": "The DFT code and BoltzTraP2 26.3.1", "known_error": "In our tests on 28 metals, its plasma frequencies missed the measured ones by 13% in the median and were mostly too high, most of all in the magnets Fe and FeSn, at 1.7 and 2.6 times the measured."}, "notes": ["The sums over the Fermi surface are at 300 K, without spin–orbit coupling. The plasma frequency is Drude's, unscreened. All electrons are taken to have one mean free path λ, which isn't calculated. Correlations that make electrons heavier are left out."], "caution": "Some of these results are doubtful; see the notes after them.", "values": {"plasma_frequency_eV": 1.81, "rms_fermi_velocity_1e5_m_per_s": 4.07, "resistivity_times_mean_free_path_1e-16_ohm_m2": 67.8, "lowest_plasma_frequency_eV": 1.73, "highest_plasma_frequency_eV": 1.88, "resistivity_times_mean_free_path_along_best_axis_1e-16_ohm_m2": 58.2, "resistivity_times_mean_free_path_along_worst_axis_1e-16_ohm_m2": 74.4}, "structure": {"cell": {"a": 23.766, "b": 4.781, "c": 9.297, "beta": 101.28}, "sites": [["Sr", "2a", 0, 0, 0], ["Sr", "4i", 0.2032, 0, 0.6103], ["Sr", "4i", 0.4001, 0, 0.2007], ["Sr", "4i", 0.3983, 0, 0.6987], ["Ca", "2c", 0, 0, 0.5], ["Ca", "4i", 0.2015, 0, 0.0916]], "relaxed_in": "r²SCAN", "starting_structure": "a calculated one from the Alexandria database"}, "ground_state": {"method": "r²SCAN", "program": "dft", "energy_above_hull_meV_per_atom": 10, "magnetic_order": "none"}, "notes_on_the_results": {"notes": ["The plasma frequency is 1.88 eV at 5° from c, 1.82 along b and 1.73 at 5° from the normal to the bc plane, with a root mean square of 1.81. On their own k-mesh, these sums have 0.39 states per eV and atom at the Fermi level.", "The resistivity times λ is 58.2 × 10⁻¹⁶ Ω m² at 4° from c, 73.4 at 4° from the normal to the bc plane and 74.4 along b, with a harmonic mean of 67.8.", "A check of the slopes at some points suggests that the interpolation makes the plasma frequency about 5% too low.", "The remaining notes are on the crystal's structure and ground state.", "The crystal's relaxation moved far from the starting structure.", "No moments are counted, by the atomic spheres and the net moment, but the run that gives the ground state's energy is spin-polarised, which the real crystal may not be. Its spin density's absolute value adds up to 0.44 μB per atom. Other results here may be for a state without spin."]}, "run_times": {"this_property": ["r²SCAN single point with band energies, 87 runs (10 atoms): from 12 s (120 k-points, bands at 48 k-points) to 3.4 min (196 k-points, bands at 1,020 k-points, spin-polarised) on 16 vCPUs (AMD EPYC), summing to 2.2 h.", "BoltzTraP2, band interpolation and Boltzmann transport, 5 runs (10 atoms): from 3 s (21 bands, 48 irreducible k-points) to 38 s (22 bands, 2,481 irreducible k-points) on 4 vCPUs (AMD EPYC), summing to 56 s.", "BoltzTraP2, band interpolation and Boltzmann transport, 2 runs (10 atoms, 22 bands): 1.9 min (6,414 irreducible k-points) and 19 min (14,288 irreducible k-points) on 32 vCPUs.", "Together these used 47 vCPU-hours."]}}